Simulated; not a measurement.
{"fragment": "Al(CH3CH(CH2)CH3)3", "formula": "AlC12H27", "abbreviations": {"CH3CH(CH2)CH3": "isobutyl, C4H9"}, "face": "γ-TiAl(110)", "about": "Part of a network of reactions for the thermal atomic layer deposition of TiAl on itself. The slab was cut from the crystal at rev-vdW-DF2's lattice (a = 2.808, c = 4.064 Å), and is 8.4 Å thick, with its lowest 57% of atoms held and Al outermost. Its indices are those of the usual four-atom cell, whose a is √2 times that one. In rev-vdW-DF2 it had the lowest surface energy, by only 1 to 3%, of 8 endings of 5 low-index faces that aren't polar, each in its smallest cell, at chemical potentials midway between those of the film's equilibria with its two neighbouring solids. In rev-vdW-DF2's tests of this slab with Cl, CO and an adatom, a finer k-mesh than the energies' moved an energy of adsorption by up to 0.02 eV (1.3%), a wider cell (where the site was the same) by 0.02 eV (1.4%), and more held layers by 0.09 eV (6.0%), where the percentages are of those energies' mean size. The film is taken to be this form of the crystal, though it may grow in another, or be amorphous. The clean slab has no moment in rev-vdW-DF2, but r²SCAN+rVV10 has a magnetic state that is 5 meV an atom lower, which isn't used.", "method": "Plane-wave PAW DFT. rev-vdW-DF2 made the structures and vibrations, from starts that learned potentials proposed, and r²SCAN+rVV10, optB88-vdW and RPBE are single points on those structures. optB88-vdW is close kin to rev-vdW-DF2, so their agreement shows little, and RPBE has no dispersion, so it binds large fragments too weakly. A star marks what is adsorbed. Each fragment is alone in its cell on a clean face, where a film that grows is crowded and rough. Energies are electronic, with no zero-point energy unless they say so. The slab is Al64Ti48, with its lowest 64 atoms held, in a cell of 1.83 nm² by 27.5 Å, with a dipole correction. Its k-mesh is 2×2 shifted for structures and 2×2 shifted for energies, which are extrapolated from a Gaussian smearing of 0.2 eV. Each energy had a search for lower electronic states. rev-vdW-DF2's also tested for a magnet, and the other methods have spin only where it found one. Free molecules and solids were relaxed in rev-vdW-DF2 too, in cells and meshes of their own, and each method has one cutoff for them and the slab. Atoms count as bonded within 1.22 times the sum of their covalent radii plus 0.1 Å, and hollows of different stacking aren't told apart. Wavenumbers are with the slab held still, so by the reduced mass the stretch of a bond to one of its atoms is too low, by up to about half where that atom is much the lighter.", "search": "The learned potential PET-MAD relaxed 112 starts, which were made by bringing the free molecule down onto the face, and as that could put its centre on the slab, 72 more that were docked. It then tried 96 changes to the lowest. Another learned potential relaxed 144 more starts. DFT relaxed 5 of the proposed structures.", "known_errors": ["Against 9 binding energies of H, O and small molecules on Ru, Rh and Ir, derived from measurements, the mean absolute error was 0.33 eV (29% of the mean size) in rev-vdW-DF2, 0.49 (43%) in r²SCAN+rVV10, 0.33 (29%) in optB88-vdW and 0.29 (25%) in RPBE. In rev-vdW-DF2, all of them were too strong. RPBE's error is mostly that of NH₃ and two alkanes, which it binds too weakly or not at all. In rev-vdW-DF2, 7 differences between them of over 0.2 eV (0.61 on average) were 25% off, and 100% had the right sign. So rev-vdW-DF2 missed our pass mark (0.2 eV and 25%, with differences under 50% off and 85% right in sign). Trends between faces are barely tested. No measured case had a halogen, a precursor or a large ligand, or was on Mo or a compound.", "In all 26 whole reactions that were checked against tabulated enthalpies (of metal halides, carbonyls and RuO₄), all four methods put the way from the gaseous precursor to the film too far uphill, by a mean 1.6 to 1.9 eV a molecule (47% to 57% of the mean size). Their spread doesn't show this error, and how it's shared among the steps is unknown.", "A random 75 early fragments were searched again, about three times as hard and from another seed. In rev-vdW-DF2 that found a state over 0.1 eV lower (3% of a mean formation energy) in 6 of them, by at most 0.8 eV. The larger ones among them had had about 50 to 65 starts on PET-MAD, where later ones have 112."], "adsorption_energy_eV": {"reaction": "Al(CH3CH(CH2)CH3)3(g) → Al(CH3CH(CH2)CH3)3*", "rev-vdW-DF2": -1.12, "r²SCAN+rVV10": -1.29, "optB88-vdW": -1.18, "RPBE": 0.53, "range": "1.82 eV, 177% of their mean size (0.17 eV without RPBE)", "signs": "differ, but only by RPBE's"}, "formation_energy_eV": {"reaction": "Al(solid) + 12 CH4(g) → Al(CH3CH(CH2)CH3)3* + 10.5 H2(g)", "rev-vdW-DF2": 6.68, "r²SCAN+rVV10": 7.48, "optB88-vdW": 6.4, "RPBE": 10.18, "range": "3.78 eV, 49% of their mean size (1.08 eV without RPBE)", "signs": "agree"}, "desorption": {"about": "Whole, by detailed balance with an ideal gas, assuming that every collision sticks with no barrier, on 15 sites a nm². It may react sooner. The adsorbate's atoms vibrate harmonically on a rigid slab, with imaginary modes and those under 50 cm⁻¹ raised to that, which understates the entropy of what is loosely bound.", "°C": [200, 300, 400], "rev-vdW-DF2_zero_point_change_on_adsorbing_eV": 0.03, "free_energy_of_adsorption_at_10_Pa_eV": {"rev-vdW-DF2": [0.44, 0.75, 1.06], "r²SCAN+rVV10": [0.27, 0.58, 0.89], "optB88-vdW": [0.37, 0.69, 1.0]}, "log10_rate_constant_per_s": {"rev-vdW-DF2": [8.4, 10.3, 11.6], "r²SCAN+rVV10": [6.6, 8.8, 10.3], "optB88-vdW": [7.7, 9.8, 11.1], "range": [1.8, 1.5, 1.3]}, "unbound_at_this_structure_or_too_weakly_bound_for_a_rate_in": ["RPBE"]}, "in_rev-vdW-DF2": {"bonded": "Al to 2 Al and 1 Ti; C to 1 Al (×2)", "bonds_to_the_slab_Å": {"Al1–Al(s)": [2.72, 2.74], "Al1–Ti(s)": [3.03], "C2–Al(s)": [2.4], "C15–Al(s)": [2.36]}, "own_bonds_Å": {"Al1–C2": 2.14, "C2–C5": 1.55, "C5–C7": 1.53, "C5–C11": 1.53, "Al1–C15": 2.15, "C15–C18": 1.55, "C18–C20": 1.53, "C18–C24": 1.53, "Al1–C28": 2.02, "C28–C31": 1.55, "C31–C33": 1.53, "C31–C37": 1.53}, "bader_charge_e": -0.69, "bader_charges_e": {"Al1": 1.75, "C2": -0.79, "C5": 0.08, "C7": 0.02, "C11": 0.02, "C15": -0.8, "C18": 0.09, "C20": 0.01, "C24": 0.02, "C28": -0.66, "C31": 0.08, "C33": 0.02, "C37": 0.03}, "work_function_eV": {"clean": 4.27, "with_it": 4.0}, "d_band_centre_of_the_bonded_atoms_when_clean_eV": 1.13, "largest_move_of_a_slab_atom_Å": 0.17, "wavenumbers_cm-1": "36 43 46 57 64 70 82 92 93 101 108 118 146 162 175 190 202 236 244 246 256 264 277 288 322 328 342 368 375 380 396 402 420 514 523 551 585 600 617 799 801 811 896 897 902 921 926 934 937 938 940 996 1003 1012 1045 1052 1059 1133 1145 1148 1153 1159 1173 1180 1217 1223 1286 1297 1299 1302 1304 1308 1344 1346 1347 1357 1359 1364 1369 1371 1393 1426 1428 1432 1434 1435 1436 1447 1447 1448 1449 1451 1454 2764 2764 2873 2878 2904 2912 2917 2919 2922 2924 2924 2927 2931 2934 2941 2966 2972 2979 2984 2987 2989 2991 2992 2993 2995 2999 3001", "poses_and_their_eV_above_it_on_the_structures_mesh": [["Al to 2 Al and 1 Ti; C to 1 Al (×2)", 0.0], ["Al to 1 Al and 1 Ti; C to 1 Al", 0.01], ["Al to 1 Al; C to 1 Al", 0.03]], "structure_Å": "Al1 0.00 0.00 1.72; C2 -1.94 -0.49 2.48; H3 -2.24 0.56 2.69; H4 -2.87 -0.87 2.01; C5 -1.83 -1.30 3.80; H6 -0.86 -1.09 4.28; C7 -2.94 -0.87 4.77; H8 -2.87 -1.43 5.72; H9 -2.87 0.21 5.01; H10 -3.93 -1.05 4.34; C11 -1.93 -2.80 3.53; H12 -1.17 -3.14 2.80; H13 -2.91 -3.05 3.10; H14 -1.80 -3.38 4.45; C15 0.41 1.96 2.51; H16 1.41 1.64 2.86; H17 0.67 2.96 2.06; C18 -0.47 2.31 3.73; H19 -0.82 1.37 4.20; C20 -1.70 3.14 3.34; H21 -2.34 3.33 4.22; H22 -1.39 4.11 2.93; H23 -2.32 2.64 2.58; C24 0.35 3.06 4.78; H25 0.73 4.01 4.37; H26 1.22 2.47 5.11; H27 -0.25 3.30 5.67; C28 1.30 -1.17 2.74; H29 2.15 -1.42 2.08; H30 0.76 -2.14 2.84; C31 1.85 -0.75 4.12; H32 1.16 -0.02 4.60; C33 3.22 -0.07 3.97; H34 3.20 0.77 3.27; H35 3.59 0.30 4.94; H36 3.95 -0.80 3.59; C37 1.96 -1.95 5.07; H38 0.98 -2.42 5.23; H39 2.64 -2.71 4.64; H40 2.36 -1.65 6.05; Ti(s) 0.32 -0.24 -1.28; Al(s) -1.98 -1.07 0.15; Al(s) 0.35 2.20 0.16"}, "doubts": ["Some of these results are doubtful; see the notes after them."], "notes_on_the_results": {"doubts": ["In DFT 2 of its 5 starts didn't stay whole, and the lowest of those became Al(CH3CH(CH2)CH3)* + 2 CH3CH(CH2)CH3*, so this minimum may be a high and short-lived one, whose energy is no guide to how strongly the face binds it."]}, "run_times": ["a search for a fragment's poses with the learned potential PET-MAD (152 atoms): 2,538 s on 16 vCPUs (AMD EPYC).", "relaxations with a learned potential, and not DFT (152 atoms): 19 s on one shared H100.", "rev-vdW-DF2 relaxation of a slab, 6 runs (112 to 152 atoms): 58 to 1,326 s each on 16 vCPUs (AMD EPYC, Intel Xeon).", "rev-vdW-DF2 single point on a slab, with a search for lower electronic states, 4 runs (112 to 152 atoms): 32 to 885 s each on 16 vCPUs (AMD EPYC, Intel Xeon).", "r²SCAN+rVV10 single point on a slab, with a search for lower electronic states, 2 runs (112 to 152 atoms): 96 to 176 s each on 16 vCPUs (AMD EPYC).", "optB88-vdW single point on a slab, with a search for lower electronic states, 2 runs (112 to 152 atoms): 53 to 176 s each on 16 vCPUs (AMD EPYC, Intel Xeon).", "RPBE single point on a slab, with a search for lower electronic states, 2 runs (112 to 152 atoms): 35 to 62 s each on 16 vCPUs (AMD EPYC, Intel Xeon).", "rev-vdW-DF2 force constants of an adsorbate by finite differences in the DFT code, 7 runs (152 atoms): 1,087 to 2,607 s each on 16 vCPUs (AMD EPYC, Intel Xeon)."]}